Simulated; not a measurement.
{"formula": "Mg30FeCrO32", "space_group": "Pmmm", "property": "orbital make-up of the electronic states", "method": {"name": "r²SCAN+U (U = 2.5 eV on Fe and 1 eV on Cr), with Löwdin's projections of the states", "program": "our DFT code", "known_error": "In our tests on eleven compounds of Cr to Ni, VASP's U, which acts on other orbitals than our DFT code's, gave the d states 1 to 9 points more of the valence edge, in one made the lowest empty state another band's, and moved the d states' centre up by up to 0.4 eV and the anion's p down by up to 0.6 in the five where those were compared, while another choice of orbitals often changes a share by 10 to 60% of itself."}, "notes": ["Our DFT code projects the states on free atoms' orbitals, made orthogonal by Löwdin's method, and our own script averages over energy, so counts and shares are approximate.", "A shell's centre is the mean energy of the middle 80% of its filled states, over all its element's atoms, and its marks are the means around their 10% and 90% points. Its count includes its share of the bonds, so a formally empty shell has one too.", "What a shell has below the lowest energy that is counted, as in the 2s bands of N, O and F, is left out, so its count can be short.", "Energies are from the valence-band top, and states are counted down to −12 eV. A shell may have gaps between its marks, so its centre is a mean and needn't be a level. Weight in a distant band can pull a mark far out, and the centre too.", "The U lowers the filled states of the shell that it acts on and raises the empty ones, so these figures depend on its size.", "The shares of the highest filled and the lowest empty state are means over any states that are degenerate with them. Those within 0.3 eV can differ, since a flatter band nearby can outweigh that state.", "The rest of the states lies in shells that aren't named, such as most elements' outer s, or in no orbital, as between the atoms. Most metals' empty p shells aren't projected on, so their neighbours' counts and shares take in part of that weight.", "The remaining notes are on the crystal's structure and ground state.", "In our tests on oxides, the gap in r²SCAN with a U missed measured ones by 0.5 eV on average, and was about as often too wide as too narrow.", "r²SCAN+U can choose the wrong magnetic order, or give one to a crystal that really has none.", "With a U, an order of the d orbitals can distort a crystal far more than it really does."], "caution": "The crystal's structure or ground state is in some doubt; see the notes after the results.", "structure": {"cell": {"a": 8.384, "b": 8.439, "c": 8.48}, "sites": [["Mg", "1a", 0, 0, 0], ["Mg", "1b", 0.5, 0, 0], ["Mg", "1c", 0, 0, 0.5], ["Mg", "1d", 0.5, 0, 0.5], ["Mg", "1e", 0, 0.5, 0], ["Mg", "1h", 0.5, 0.5, 0.5], ["Mg", "4u", 0, 0.25, 0.2485], ["Mg", "4v", 0.5, 0.2504, 0.2498], ["Mg", "4w", 0.2501, 0, 0.25], ["Mg", "4x", 0.2492, 0.5, 0.2493], ["Mg", "4y", 0.2501, 0.2484, 0], ["Mg", "4z", 0.2501, 0.2485, 0.5], ["Fe", "1f", 0.5, 0.5, 0], ["Cr", "1g", 0, 0.5, 0.5], ["O", "2i", 0.2495, 0, 0], ["O", "2j", 0.2505, 0, 0.5], ["O", "2k", 0.2523, 0.5, 0], ["O", "2l", 0.2466, 0.5, 0.5], ["O", "2m", 0, 0.2482, 0], ["O", "2n", 0, 0.2448, 0.5], ["O", "2o", 0.5, 0.243, 0], ["O", "2p", 0.5, 0.2501, 0.5], ["O", "2q", 0, 0, 0.2497], ["O", "2r", 0, 0.5, 0.2364], ["O", "2s", 0.5, 0, 0.2511], ["O", "2t", 0.5, 0.5, 0.258], ["O", "8A", 0.25, 0.2505, 0.2501]], "relaxed_in": "r²SCAN+U (U = 2.5 eV on Fe and 1 eV on Cr)", "starting_structure": "a calculated one from the Materials Project"}, "values": {"filled_shells": {"Fe 3d": {"electrons_per_atom": 6.2, "centre_eV": -5.18, "lower_mark_eV": -8.0, "upper_mark_eV": -2.1}, "Cr 3d": {"electrons_per_atom": 4.5, "centre_eV": -2.73, "lower_mark_eV": -6.8, "upper_mark_eV": -0.2}, "O 2p": {"electrons_per_atom": 5.5, "centre_eV": -5.68, "lower_mark_eV": -7.6, "upper_mark_eV": -4.4}}, "shares_within_0.3_eV_of_the_valence_band_top_percent": {"Cr 3d": 72, "O 2p": 22, "the rest": 6}, "shares_within_0.3_eV_of_the_conduction_band_bottom_percent": {"Fe 3d": 62, "Cr 3d": 24, "O 2p": 8, "the rest": 6}, "shares_of_the_highest_filled_state_percent": {"Cr 3d": 72, "O 2p": 23, "the rest": 5}, "shares_of_the_lowest_empty_state_percent": {"Cr 3d": 64, "O 2p": 14, "Fe 3d": 1, "the rest": 21}}, "ground_state": {"method": "r²SCAN+U", "program": "our DFT code", "energy_above_hull_meV_per_atom": 30, "magnetic_order": "ferrimagnetic"}, "notes_on_the_results": {"notes": ["The remaining notes are on the crystal's structure and ground state.", "The crystal's relaxation began in space group P4/mmm with 64 atoms in the primitive cell, and didn't keep that symmetry.", "The lowest calculated mixture of competing phases rests on the fitted energy of Fe, with which that metal's compounds are usually off by 0.1 eV for each of its atoms, and seldom by over 0.3. Alloys and other metal-rich compounds of Fe are left out in r²SCAN+U, and one of them might lower the mixture.", "The electrons with a U may settle in several states, and this is the lowest that a search found in this cell."]}, "run_times": {"this_property": ["Our DFT code, r²SCAN+U single point with density of states (64 atoms, 3×3×3 k-mesh, 7×7×7 k-mesh for the density of states, spin-polarised): 9.3 min on 16 vCPUs (AMD EPYC)."]}}